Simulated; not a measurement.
{"formula": "BaCaZnBi2", "space_group": "Cmc2_1", "property": "piezoelectric response", "method": {"name": "r²SCAN+rVV10, from the Berry phases and stresses of strained cells, the Born charges and the vibrations at Γ, at 0 K, with the response to a field in r²SCAN", "program": "dft", "known_error": "In our tests of r²SCAN on three crystals like wurtzite, d₃₃ was 2 to 20% from the measured one, and a soft crystal's coefficients, or those whose electrons' and atoms' parts largely cancel, can be much further off."}, "notes": ["The coefficients are the independent ones of one domain, in Voigt's notation, with x along a and y in the plane of a and b. e is for a held strain, and d for a free crystal. Both change sign in the inverted crystal.", "The remaining notes are on the crystal's structure and ground state.", "Without spin–orbit coupling, the gap in r²SCAN+rVV10 of a compound of Pb, Bi or Po can be far wider than the real one, as it is in PbTe and Bi₂Te₃.", "With spin–orbit coupling a gap in r²SCAN+rVV10 is usually too narrow, so it needn't be nearer the real one than the gap without."], "caution": "Some of these results are doubtful; see the notes after them.", "structure": {"cell": {"a": 4.746, "b": 18.498, "c": 7.447}, "sites": [["Ba", "4a", 0, 0.2022, 0], ["Ca", "4a", 0, 0.014, 0.284], ["Zn", "4a", 0, 0.4122, 0.1273], ["Bi", "4a", 0, 0.1582, 0.5231], ["Bi", "4a", 0, 0.4384, 0.5095]], "relaxed_in": "r²SCAN+rVV10", "starting_structure": "a calculated one from the Open Quantum Materials Database"}, "values": {"largest_longitudinal_e_C_per_m2": 0.71, "largest_longitudinal_d_pC_per_N": 16.6, "largest_shear_d_pC_per_N": 23.8, "size_of_hydrostatic_d_pC_per_N": 2.5, "largest_longitudinal_g_mV_m_per_N": 76.3, "largest_thickness_coupling_k2_percent": 4.3, "largest_shear_thickness_coupling_k2_percent": 5.9, "largest_clamped_film_e31f_C_per_m2": 0.72, "largest_harvesting_figure_GPa": 2.5, "e_C_per_m2": {"e15": 0.13, "e24": 0.25, "e31": 0.38, "e32": 0.53, "e33": -0.71}, "d_pC_per_N": {"d15": 5.4, "d24": 18.0, "d31": 5.0, "d32": 9.1, "d33": -16.6}, "elastic_constants_GPa": {"C11": 80.9, "C12": 32.8, "C13": 19.6, "C22": 68.3, "C23": 15.2, "C33": 57.2, "C44": 14.0, "C55": 24.1, "C66": 38.4}}, "ground_state": {"method": "r²SCAN+rVV10", "program": "dft", "energy_above_hull_meV_per_atom": 0, "magnetic_order": "none"}, "notes_on_the_results": {"notes": ["The longitudinal e is largest in size along c, at −0.71 C/m². Of that, −0.34 comes from the electrons with the atoms held, and −0.37 from the atoms' shifts, to which the vibration at 63 cm⁻¹ (62% Bi and 26% Ba, by kinetic energy) gives −0.40.", "A plate's most nearly longitudinal thickness vibration has a coupling k² of up to 4.3%, with the plate's normal along c. Along it, the static permittivity with the cell held is 22.5, and the stiffness against stretching is 57 GPa. A shear thickness vibration's k² is up to 5.9%, with the normal along (x, y, z) = (0.00, 0.54, 0.84). Its motion is along (x, y, z) = (0.00, 0.87, −0.49), with an e of 0.52 C/m² in size and a stiffness at zero field of 22.0 GPa. The static permittivity along that normal is 22.3.", "In a film that its substrate holds in the plane, the transverse coefficient e₃₁,f, which is the charge on its faces for a stretch in the plane, is up to 0.72 C/m² in size, with the film's normal along c. With that normal, e₃₁,f is +0.72 C/m² for a stretch along (x, y, z) = (0.00, 1.00, 0.00), against +0.62 for one across that. Of the +0.72, +0.23 comes from the electrons with the atoms held, and +0.49 from the atoms' shifts. The harvesting figure e₃₁,f²/ε is up to 2.5 GPa, with the normal along c, where the film's relative permittivity is 23.5.", "In size, the largest longitudinal d is 16.6 pC/N, along c. The largest voltage coefficient g of a plate with electrodes on its faces, which is d over the free crystal's permittivity, both along its normal, is 76.3 mV m/N, along c. The largest shear coefficient of any cut is 23.8 pC/N in size, with the field along (x, y, z) = (0.00, 0.52, 0.86), and the shear in a plane that contains the field. The hydrostatic coefficient, which is the polarisation that an equal pressure on all sides gives, is 2.5 pC/N in size. For a field along the polar axis, in whichever sense gives the larger result, the least of the three principal strain coefficients is −9.1 pC/N.", "A run warned that its k-mesh is coarse for the Berry phase, since the states at two neighbouring points overlap by only 0.78. So e and the figures that follow from it may be off, by an amount that we haven't tested.", "Spin–orbit coupling closes the gap in r²SCAN+rVV10, so these values, which leave it out, may be far off.", "The remaining notes are on the crystal's structure and ground state.", "Spin–orbit coupling takes the ground state's density of states at the Fermi level from 0.00 to 0.03 per eV per atom."]}, "run_times": {"this_property": ["r²SCAN+rVV10 finite-difference Γ-point phonons with their ground state (10 atoms, 144 k-points): 6.3 min on 16 vCPUs (Intel Xeon).", "r²SCAN DFPT permittivity and Born charges with their ground state (10 atoms, 144 k-points, 432-point k-mesh for the density and further k-points of its own for the field's response): 68 s on 16 vCPUs (AMD EPYC).", "r²SCAN+rVV10 single point with Berry-phase polarisation, 7 runs (10 atoms, 600 k-points): 28 s to 1.8 min each on 16 vCPUs, summing to 6.3 min.", "Together these used 3.7 vCPU-hours."]}}